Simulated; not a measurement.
{"formula": "Au3Ga2Sn", "space_group": "Pmma", "property": "orbital make-up of the electronic states", "method": {"name": "r²SCAN, with Löwdin's projections of the states", "program": "our DFT code", "known_error": "In our tests on 61 crystals, our DFT code and VASP agreed within 0.05 eV on a centre and 1 point on a share nine times in ten, but another choice of orbitals often changes a share by 10 to 60% of itself, and typically moves a centre by 0.1 eV, or by 0.3 for an early metal's d and 0.7 for a metal's p."}, "notes": ["Our DFT code projects the states on free atoms' orbitals, made orthogonal by Löwdin's method, and our own script averages over energy, so counts and shares are approximate.", "A shell's centre is the mean energy of the middle 80% of its filled states, over all its element's atoms, and its marks are the means around their 10% and 90% points. Its count includes its share of the bonds, so a formally empty shell has one too.", "Energies are from the Fermi level, and states are counted down to −12 eV, or −17 for Ga 4s, Ga 4p, Sn 5s and Sn 5p. A shell may have gaps between its marks, so its centre is a mean and needn't be a level. Weight in a distant band can pull a mark far out, and the centre too.", "Densities of states are of both spins, and are converged to about 5%, except beside narrow peaks and in dips. Those at the Fermi level are averaged over about 0.1 eV, so beside a steep edge they take in its tail.", "The rest of the states lies in shells that aren't named, such as most elements' outer s, or in no orbital, as between the atoms. Most metals' empty p shells aren't projected on, so their neighbours' counts and shares take in part of that weight.", "These states are calculated without spin–orbit coupling, which would split Au 5d and Sn 5p."], "structure": {"cell": {"a": 5.606, "b": 4.236, "c": 10.34}, "sites": [["Au", "2a", 0, 0, 0], ["Au", "4j", 0.002, 0.5, 0.2962], ["Ga", "2e", 0.25, 0, 0.2264], ["Ga", "2f", 0.25, 0.5, 0.9229], ["Sn", "2e", 0.25, 0, 0.5749]], "relaxed_in": "r²SCAN", "starting_structure": "a calculated one from the Alexandria database"}, "values": {"filled_shells": {"Au 5d": {"electrons_per_atom": 9.6, "centre_eV": -5.04, "lower_mark_eV": -6.7, "upper_mark_eV": -3.6}, "Ga 4s": {"electrons_per_atom": 1.4, "centre_eV": -6.32, "lower_mark_eV": -9.4, "upper_mark_eV": -1.2}, "Ga 4p": {"electrons_per_atom": 2.1, "centre_eV": -3.91, "lower_mark_eV": -8.0, "upper_mark_eV": -0.5}, "Sn 5s": {"electrons_per_atom": 1.7, "centre_eV": -6.78, "lower_mark_eV": -9.6, "upper_mark_eV": -1.7}, "Sn 5p": {"electrons_per_atom": 2.4, "centre_eV": -3.27, "lower_mark_eV": -7.3, "upper_mark_eV": -0.5}}, "states_at_the_fermi_level_per_eV_per_atom": 0.31, "mean_states_per_eV_per_atom_in_ranges_from_the_fermi_level": {"−1.5 to 0 eV": 0.38, "−0.3 to 0 eV": 0.36, "0 to 0.3 eV": 0.31, "0 to 1.5 eV": 0.33}, "shares_at_the_fermi_level_percent": {"Ga 4p": 36, "Sn 5p": 22, "Au 5d": 14, "Ga 4s": 11, "Sn 5s": 5, "the rest": 12}, "states_at_the_fermi_level_per_eV_per_atom_of_its_element": {"Au 5d": 0.087, "Ga 4s": 0.1, "Ga 4p": 0.33, "Sn 5s": 0.089, "Sn 5p": 0.41}}, "ground_state": {"method": "r²SCAN", "program": "our DFT code", "energy_above_hull_meV_per_atom": 77, "magnetic_order": "none"}, "notes_on_the_results": {"notes": ["Within 1.5 eV of the Fermi level the density of states, per eV and atom and averaged over about 0.1 eV, is highest (0.41) at −0.75 eV. Within 1.5 eV of the Fermi level it is lowest (0.30) at +0.15 eV."]}, "run_times": {"this_property": ["Our DFT code, r²SCAN single point with density of states (12 atoms, 252 k-points, 1,344-point k-mesh for the density of states): 92 s on 16 vCPUs (Intel Xeon)."]}}